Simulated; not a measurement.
{"title": "Si₂H₆(g) → Si₂H₅* + H*, at the two atoms of one dimer (bare Si and bare Si) on Si(001)-2×1, with one Ga atom just under the site", "sort": "dissociative adsorption", "process": "epitaxy on Si from the vapour, or its doping, pretreatment or contamination", "equation": "Si₂H₆(g) → Si₂H₅* + H*", "surface": "Si(001)-2×1, with one Ga atom just under the site: rows of dimers, eight to a cell. It is clean. The site is the two atoms of one dimer (Si and Si), which are bare. In the equation, * marks a group on the surface.", "molecules": ["disilane"], "series": [{"series": "dissociative adsorption, as a guest atom changes (reaction: Si₂H₆(g) → Si₂H₅* + H*; crystal: Si; face: (001)-2×1; cover of the other sites: none; at the two atoms of one dimer (bare Si and bare Si))", "what_changes": "a guest atom", "here": "with one Ga atom just under the site"}, {"series": "dissociative adsorption, as the reaction changes (crystal: Si; face: (001)-2×1; cover of the other sites: none; a guest atom: with one Ga atom just under the site; at the two atoms of one dimer (bare Si and bare Si))", "what_changes": "the reaction", "here": "Si₂H₆(g) → Si₂H₅* + H*"}], "method": {"slab": "The slab has 7 atomic layers, and was built at the bulk's r²SCAN+rVV10 lattice constants. Its lowest two layers are held, as is the underside's ending of H. The top's reconstruction and cover were chosen, and weren't tested against others. For this record DFT relaxed all but the 64 held atoms of the slab's 144 (GaSi₁₁₁H₃₂), in a periodic cell of 15.37 by 15.37 Å at 90° (2.36 nm²) that is 27.5 Å high.", "dft": "Plane-wave PAW DFT in our DFT code, with a cutoff of 510 eV (around which the plane waves fade out), the single k-point (0.25, 0.25), Gaussian smearing of 0.02 eV and a dipole correction. Each gas is one molecule in a box, at the same cutoff. Structures were converged on r²SCAN+rVV10's own forces, to 0.03 eV/Å unless a doubt says otherwise, by our optimiser, in which a learned potential only chooses the next point. Each energy is then a single point with a search for lower electronic states, magnetic ones included. The values in HSE06-D3(BJ), rev-vdW-DF2 and RPBE are such single points on r²SCAN+rVV10's structures, and not those methods' own minima or saddles. RPBE has no dispersion term, so can put a state that dispersion binds, as it does a large adsorbed molecule, far too high.", "search": "Paths were searched with the potential PET-MAD (PET-MAD-S 1.6, learned from r²SCAN without spin), with D3(BJ) added. From 2 choices of reacting atoms it relaxed 223 poses with the bonds half made, tried to climb from 36 of them to saddles, and drove the bonds from 20 other starts, and found 11 paths, repeats included. Some of those tries were on this slab with its other bare atoms of group IV capped by H, since the potential can let them catch the fragments. A saddle from there was only a first guess on the bare slab. 3 of the lowest paths were then tried in DFT. The record gives one that runs downhill from the gas if there is one, and otherwise the lowest, preferring those without side reactions. Each saddle has a negative curvature in DFT, and was followed down on both sides. A lower path, or another reaction altogether, may exist. Any barrier between the gas and the path's start wasn't searched for in DFT.", "zero_point_terms": "They are harmonic, from the vibrations of 14 atoms at and around the reacting bonds, with all the others held. Each is for r²SCAN+rVV10's own states, and needn't suit a method whose value is between others.", "warnings": "The optimiser's points go through the program's interface for dynamics, which can warn of a trajectory's energy whenever the search jumps to an unrelated structure. A real change of electronic state at a given structure shows against its single point, and is then listed as a doubt."}, "known_errors": ["This sort of step missed our check against measurements. Against 3 measured activation energies of hydrides' and HCl's sticking on Si(001) and Ge(001), with zero-point terms added and the lowest of our mechanisms for each, r²SCAN+rVV10 was off by 0.33 eV on average (98% of their mean size), and too low in each. On the same structures the error was 0.26 eV (77%) in HSE06-D3(BJ), 0.21 eV (62%) in rev-vdW-DF2, 0.19 eV (57%) in RPBE. An apparent activation energy of sticking is only a rough measure of the saddle's energy from the gas.", "In 94 random steps of this kind, a second search with two to four times the tries found a path more than 0.1 eV lower, or one with no barrier, in 6, where barriers averaged 1.0 eV. Six slower ones hadn't ended, and neither search can find a mechanism that wasn't among its routes.", "On our structures, mostly of non-metals, VASP's single points repeated 133 of r²SCAN+rVV10's barriers to 0.008 eV on average (1% of their mean size), and 159 reaction energies to 0.012 eV (1%). A finer k-mesh moved such values by under 0.01 eV on average (under 1%), and by 0.17 eV at most.", "Energies are electronic ones, extrapolated to no smearing, with no zero-point, thermal or entropy terms and no spin–orbit coupling. They hold for this slab and coverage, and the slab's size wasn't varied for this case."], "doubts": ["Some of these results are doubtful; see the notes after them."], "reacting_bonds": {"site_and_mechanism": "Si₂H₅ goes to a surface Si atom and H to the other", "bonds_to_form": ["Si146–Si12", "H147–Si11"], "bonds_to_break": ["Si146–H147"]}, "outcome": "One saddle was found on the path.", "values": [{"quantity": "barrier", "definition": "The energy of the saddle less that of the path's start.", "eV": {"r²SCAN+rVV10": 0.1, "HSE06-D3(BJ)": 0.13, "rev-vdW-DF2": 0.17, "RPBE": 0.16}, "agreement": "The slab's 3 methods with dispersion span 0.07 eV.", "zero_point_term_to_add_eV": {"r²SCAN+rVV10": 0.0}}, {"quantity": "saddle's energy from the gas", "definition": "The energy of the saddle less that of the reactants apart. It's negative where the saddle lies below the gas's level.", "eV": {"r²SCAN+rVV10": -0.49, "HSE06-D3(BJ)": -0.65, "rev-vdW-DF2": -0.36, "RPBE": 0.29}, "agreement": "The slab's 3 methods with dispersion agree on the sign, and span 0.29 eV, or 59% of r²SCAN+rVV10's value. RPBE, without dispersion, has the opposite sign to r²SCAN+rVV10.", "zero_point_term_to_add_eV": {"r²SCAN+rVV10": 0.01}}, {"quantity": "reverse barrier", "definition": "The energy of the saddle less that of the path's end.", "eV": {"r²SCAN+rVV10": 2.04, "HSE06-D3(BJ)": 2.05, "rev-vdW-DF2": 1.91, "RPBE": 1.85}, "agreement": "The slab's 3 methods with dispersion span 0.14 eV, or 7% of r²SCAN+rVV10's value.", "zero_point_term_to_add_eV": {"r²SCAN+rVV10": -0.03}}, {"quantity": "largest rise", "definition": "Each method's own largest rise from one state to a later one, between the reactants and the products, among the states that it calculated. In r²SCAN+rVV10 it's from the path's start to the saddle.", "eV": {"r²SCAN+rVV10": 0.1, "HSE06-D3(BJ)": 0.13, "rev-vdW-DF2": 0.17, "RPBE": 0.29}, "agreement": "The slab's 3 methods with dispersion span 0.07 eV.", "zero_point_term_to_add_eV": {"r²SCAN+rVV10": 0.0}}, {"quantity": "adsorption energy", "definition": "The energy of the path's start less that of the reactants apart. It's negative where the gas binds, before it reacts. Only places near the reacting sites were searched.", "eV": {"r²SCAN+rVV10": -0.59, "HSE06-D3(BJ)": -0.78, "rev-vdW-DF2": -0.53, "RPBE": 0.13}, "agreement": "The slab's 3 methods with dispersion agree on the sign, and span 0.25 eV, or 42% of r²SCAN+rVV10's value. RPBE, without dispersion, has the opposite sign to r²SCAN+rVV10.", "zero_point_term_to_add_eV": {"r²SCAN+rVV10": 0.01}}, {"quantity": "reaction energy", "definition": "The energy of the path's end less that of the reactants apart. It's negative where the step releases energy. The product is the minimum in which this path ends, and may not be the lowest.", "eV": {"r²SCAN+rVV10": -2.53, "HSE06-D3(BJ)": -2.7, "rev-vdW-DF2": -2.28, "RPBE": -1.56}, "agreement": "The slab's 3 methods with dispersion agree on the sign, and span 0.42 eV, or 17% of r²SCAN+rVV10's value. RPBE, without dispersion, has the same sign as r²SCAN+rVV10.", "zero_point_term_to_add_eV": {"r²SCAN+rVV10": 0.04}}, {"quantity": "reaction energy to the lowest product found", "definition": "The same equation's energy, to the lowest product of a separate search over sites and conformers, which a learned potential proposed and DFT relaxed. No path to that product was calculated. This case's series take this value. Its route or site, before it relaxed: Si₂H₅ goes to a surface Si atom and H to the other. In it Si11 is bonded to Si146, Si27, Ga23 and Si12; Si12 is bonded to H147, Si28, Si24 and Si11; Si146 is bonded to H148, H149, Si11 and Si145; H147 is bonded to Si12.", "eV": {"r²SCAN+rVV10": -2.61, "HSE06-D3(BJ)": -2.79, "rev-vdW-DF2": -2.35, "RPBE": -1.65}, "agreement": "The slab's 3 methods with dispersion agree on the sign, and span 0.44 eV, or 17% of r²SCAN+rVV10's value. RPBE, without dispersion, has the same sign as r²SCAN+rVV10."}], "rate_constants": {"about": "log₁₀ of rates in s⁻¹ over one saddle at one site, by harmonic transition-state theory. Each takes its method's energies, and r²SCAN+rVV10's quantum vibrations of the atoms that the zero-point terms cover, with those under 50 cm⁻¹ raised to that. The spread is that of the methods with dispersion. It isn't the whole error, since tunnelling, other paths, anharmonic motion and the other atoms' entropy are left out. None is given where a barrier is too low for the theory, or from a molecule that the method binds by under 3kT. They haven't been checked against measurements, and aren't rates of growth or etching.", "tables": [{"of": "From the gas over the saddle. It's for a free site and an ideal gas at 1 Torr, and holds while adsorbed molecules mostly desorb again. None is given where they would mostly fill the site.", "rates": [{"celsius": 400, "log10_per_second": {"r²SCAN+rVV10": 4.3, "HSE06-D3(BJ)": null, "rev-vdW-DF2": 3.3, "RPBE": -1.6}}, {"celsius": 600, "log10_per_second": {"r²SCAN+rVV10": 3.6, "HSE06-D3(BJ)": 4.5, "rev-vdW-DF2": 2.8, "RPBE": -1.0}, "spread_in_decades": 1.7}, {"celsius": 800, "log10_per_second": {"r²SCAN+rVV10": 3.2, "HSE06-D3(BJ)": 3.9, "rev-vdW-DF2": 2.6, "RPBE": -0.5}, "spread_in_decades": 1.3}, {"celsius": 1000, "log10_per_second": {"r²SCAN+rVV10": 2.9, "HSE06-D3(BJ)": 3.5, "rev-vdW-DF2": 2.4, "RPBE": -0.2}, "spread_in_decades": 1.1}]}, {"of": "From the path's start over the saddle. The molecule can desorb instead, so this doesn't rank gases by how readily they react.", "rates": [{"celsius": 400, "log10_per_second": {"r²SCAN+rVV10": 11.4, "HSE06-D3(BJ)": 11.1, "rev-vdW-DF2": 10.9, "RPBE": null}, "spread_in_decades": 0.5}, {"celsius": 600, "log10_per_second": {"r²SCAN+rVV10": 11.5, "HSE06-D3(BJ)": 11.4, "rev-vdW-DF2": 11.1, "RPBE": null}, "spread_in_decades": 0.4}, {"celsius": 800, "log10_per_second": {"r²SCAN+rVV10": 11.6, "HSE06-D3(BJ)": 11.5, "rev-vdW-DF2": 11.3, "RPBE": null}, "spread_in_decades": 0.3}, {"celsius": 1000, "log10_per_second": {"r²SCAN+rVV10": 11.7, "HSE06-D3(BJ)": 11.6, "rev-vdW-DF2": 11.4, "RPBE": null}, "spread_in_decades": 0.3}]}, {"of": "Backwards from the path's end over the saddle.", "rates": [{"celsius": 400, "log10_per_second": {"r²SCAN+rVV10": -2.3, "HSE06-D3(BJ)": -2.4, "rev-vdW-DF2": -1.4, "RPBE": -0.9}, "spread_in_decades": 1.0}, {"celsius": 600, "log10_per_second": {"r²SCAN+rVV10": 1.2, "HSE06-D3(BJ)": 1.1, "rev-vdW-DF2": 1.9, "RPBE": 2.2}, "spread_in_decades": 0.8}, {"celsius": 800, "log10_per_second": {"r²SCAN+rVV10": 3.4, "HSE06-D3(BJ)": 3.3, "rev-vdW-DF2": 3.9, "RPBE": 4.2}, "spread_in_decades": 0.6}, {"celsius": 1000, "log10_per_second": {"r²SCAN+rVV10": 4.8, "HSE06-D3(BJ)": 4.8, "rev-vdW-DF2": 5.3, "RPBE": 5.6}, "spread_in_decades": 0.5}]}]}, "notes": ["HSE06-D3(BJ)'s values are less sure, since the program warned of the surface before the step, the path's start, the saddle and the path's end (dispersion reference change)."], "states": {"about": "All of these are r²SCAN+rVV10's, unless a key names another method. An atom's number is its place in the cell, and a bonded neighbour is any atom within about 1.3 times the sum of the covalent radii, which at a saddle can be a mere contact. Energies count from the surface before the step, with any arriving gas far away. An imaginary wavenumber is from DFT's curvature along a direction that the optimiser's model gave, so its size is a lower limit. Stiff vibrations are the harmonic ones above 1300 cm⁻¹, of the atoms around the reacting bonds alone. Bader's charges are left out where their basins were doubtful, and on a slab with covalent bonds between like atoms, where their signs can mislead. Löwdin's are on another scale, and are too positive by the electrons that their orbitals miss, as their mean shows. Atoms' moments are Hirshfeld's. A slab's gap and edges are those of the whole thin slab at its k-points, surface states and underside included, so they aren't the material's own. Those points omit Γ, so they can overstate even the slab's gap, and serve only to compare states. Where a molecule has no bound empty level, its LUMO is a state of its box. The dipole is the whole cell's, and is positive where its positive end is on top.", "in_order": [{"state": "the surface before the step", "is": "a minimum", "bonded_neighbours_Å": {"Si11": "Ga23 2.34, Si27 2.34, Si12 2.35", "Si12": "Si11 2.35, Si28 2.37, Si24 2.37"}, "loewdin_charges_e": {"Si11": 0.22, "Si12": -0.11, "mean of all atoms": 0.04}, "moments_muB": {"cell": 1.0, "Si7": 0.43, "Si12": 0.11}, "gap_eV": {"r²SCAN+rVV10": 0.49, "HSE06-D3(BJ)": 0.77}, "band_edges_from_the_vacuum_eV": {"r²SCAN+rVV10": {"highest_filled": -5.21, "lowest_empty": -4.72}, "HSE06-D3(BJ)": {"highest_filled": -5.34, "lowest_empty": -4.57}}, "dipole_e_Å": -0.22}, {"state": "the arriving gas", "is": "a molecule of Si₂H₆", "lengths_Å": {"Si146–H147": 1.48}, "stiff_vibrations_per_cm": [2209, 2214, 2215, 2216, 2224, 2225], "bonded_neighbours_Å": {"Si146": "H149 1.48, H148 1.48, H147 1.48, Si145 2.34", "H147": "Si146 1.48"}, "loewdin_charges_e": {"Si146": 0.4, "H147": -0.07, "mean of all atoms": 0.05}, "homo_lumo_gap_eV": {"r²SCAN+rVV10": 7.19, "HSE06-D3(BJ)": 7.45}}, {"state": "the path's start", "is": "a minimum", "energy_eV": -0.59, "lengths_Å": {"Si146–Si12": 3.67, "H147–Si11": 1.98, "Si146–H147": 1.54}, "stiff_vibrations_per_cm": [1740, 1804, 2191, 2200, 2213, 2233], "bonded_neighbours_Å": {"Si11": "Si27 2.33, Si12 2.37, Ga23 2.37", "Si12": "Si28 2.36, Si11 2.37, Si24 2.39", "Si146": "H149 1.49, H148 1.49, H147 1.54, Si145 2.34", "H147": "Si146 1.54"}, "loewdin_charges_e": {"Si11": 0.24, "Si12": -0.2, "Si146": 0.44, "H147": -0.09, "mean of all atoms": 0.04}, "moments_muB": {"cell": 1.0, "Si8": 0.46}, "gap_eV": {"r²SCAN+rVV10": 0.54, "HSE06-D3(BJ)": 0.85}, "dipole_e_Å": 0.14, "other_bonds_since_the_reactants": "Si16–H151 formed"}, {"state": "the saddle", "is": "a saddle", "energy_eV": -0.49, "lengths_Å": {"Si146–Si12": 2.9, "H147–Si11": 1.61, "Si146–H147": 1.69}, "angles_deg": {"H147–Si146–Si12": 80, "Si146–H147–Si11": 115}, "imaginary_wavenumber_per_cm": 134, "stiff_vibrations_per_cm": [1684, 1752, 2124, 2197, 2220, 2225], "bonded_neighbours_Å": {"Si11": "H147 1.61, Si27 2.33, Si12 2.39, Si146 2.79, Ga23 2.38", "Si12": "Si28 2.35, Si11 2.39, Si24 2.39, Si146 2.90", "Si146": "H148 1.48, H149 1.50, H147 1.69, Si145 2.34, Si11 2.79, Si12 2.90", "H147": "Si11 1.61, Si146 1.69"}, "loewdin_charges_e": {"Si11": 0.22, "Si12": -0.2, "Si146": 0.47, "H147": -0.04, "mean of all atoms": 0.04}, "moments_muB": {"cell": 1.0, "Si8": 0.45}, "gap_eV": {"r²SCAN+rVV10": 0.54, "HSE06-D3(BJ)": 0.84}, "dipole_e_Å": 0.12, "other_bonds_since_the_reactants": "Si16–H151 formed"}, {"state": "the path's end", "is": "a minimum", "energy_eV": -2.53, "lengths_Å": {"Si146–Si12": 2.34, "H147–Si11": 1.49, "Si146–H147": 3.91}, "stiff_vibrations_per_cm": [1792, 2152, 2172, 2188, 2205, 2218], "bonded_neighbours_Å": {"Si11": "H147 1.49, Si27 2.35, Si12 2.40, Ga23 2.37", "Si12": "Si146 2.34, Si28 2.34, Si24 2.37, Si11 2.40", "Si146": "H149 1.49, H148 1.49, Si12 2.34, Si145 2.35", "H147": "Si11 1.49"}, "loewdin_charges_e": {"Si11": 0.15, "Si12": 0.02, "Si146": 0.27, "H147": -0.04, "mean of all atoms": 0.04}, "moments_muB": {"cell": 1.0, "Si8": 0.51}, "gap_eV": {"r²SCAN+rVV10": 0.63, "HSE06-D3(BJ)": 0.98}, "dipole_e_Å": 0.09, "other_bonds_since_the_reactants": "Si16–H151 formed"}]}, "structures": {"about": "Positions in Å of the reacting groups and the atoms that hold them, with the vacuum along +z. The slab is periodic in its plane, so two bonded atoms may be printed a cell apart. The minima and saddles are r²SCAN+rVV10's.", "the path's start": "Si11 8.75 7.86 14.72; Si12 11.06 7.79 15.26; Si16 10.63 11.50 14.66; Ga23 7.58 5.93 14.01; Si24 11.49 5.91 13.85; Si27 7.83 9.76 13.74; Si28 11.44 9.52 13.70; Si145 10.60 10.78 17.64; Si146 8.81 9.28 17.74; H147 8.23 8.76 16.42; H148 9.26 8.05 18.43; H149 7.71 9.91 18.51; H150 11.78 10.35 18.44; H151 11.29 11.03 16.25; H152 10.17 12.14 18.04", "the saddle": "Si11 8.63 7.86 14.81; Si12 10.99 7.83 15.17; Si16 10.60 11.51 14.65; Ga23 7.60 5.90 13.95; Si24 11.48 5.89 13.85; Si27 7.83 9.78 13.74; Si28 11.42 9.56 13.65; Si145 10.88 10.33 17.58; Si146 9.32 8.60 17.41; H147 8.14 8.05 16.33; H148 9.81 7.35 18.04; H149 8.12 9.06 18.19; H150 12.15 9.79 18.14; H151 11.35 10.98 16.24; H152 10.39 11.50 18.33", "the path's end": "Si11 8.45 7.89 15.09; Si12 10.84 7.77 14.98; Si16 10.55 11.54 14.71; Ga23 7.60 5.98 13.96; Si24 11.49 5.81 13.81; Si27 7.83 9.77 13.82; Si28 11.41 9.62 13.66; Si145 12.29 10.55 17.08; Si146 11.91 8.24 17.02; H147 8.04 7.99 16.52; H148 13.28 7.66 17.06; H149 11.17 7.82 18.24; H150 13.48 10.96 16.30; H151 11.12 11.33 16.40; H152 12.30 11.20 18.42"}, "notes_on_the_results": {"doubts": ["The program warned of the lowest product in HSE06-D3(BJ) (dispersion reference change)."]}, "run_times": ["relaxations with the learned potential PET-MAD and D3(BJ) (144 atoms): 55 s on 8 vCPUs (AMD EPYC).", "r²SCAN+rVV10 relaxation in our DFT code, with the learned potential PET-MAD choosing the steps, 11 runs (144 to 152 atoms): 186 to 820 s each on 16 vCPUs (AMD EPYC, Intel Xeon).", "r²SCAN+rVV10 single point in our DFT code, with a search for lower electronic states, 14 runs (144 to 152 atoms): 172 to 837 s each on 16 vCPUs (AMD EPYC, AMD EPYC 9755, Intel Xeon).", "search for the step's paths with the learned potential PET-MAD and D3(BJ), 2 runs (152 to 166 atoms): 2,232 to 3,095 s each on 16 vCPUs (Intel Xeon).", "r²SCAN+rVV10 relaxation of a molecule in our DFT code, with the learned potential PET-MAD choosing the steps (8 atoms): 16 s on 8 vCPUs (AMD EPYC).", "r²SCAN+rVV10 single point of a molecule in our DFT code, with a search for lower electronic states (8 atoms): 25 s on 8 vCPUs (AMD EPYC).", "r²SCAN+rVV10 search for saddles and their ends in our DFT code, with the learned potential PET-MAD choosing the steps (152 atoms): 4,734 s on 16 vCPUs (AMD EPYC).", "search for the lowest product with the learned potential PET-MAD and D3(BJ) (152 atoms): 549 s on 16 vCPUs (AMD EPYC).", "rev-vdW-DF2 single point in our DFT code, with a search for lower electronic states, 2 runs (144 to 152 atoms): 149 to 283 s each on 16 vCPUs (AMD EPYC 9755, Intel Xeon).", "RPBE single point in our DFT code, with a search for lower electronic states, 2 runs (144 to 152 atoms): 140 to 149 s each on 16 vCPUs (AMD EPYC, Intel Xeon 6975P-C).", "HSE06-D3(BJ) single point in our DFT code, with a search for lower electronic states (152 atoms): 23 s on one H100.", "rev-vdW-DF2 single point of a molecule in our DFT code, with a search for lower electronic states (8 atoms): 11 s on 8 vCPUs (AMD EPYC).", "RPBE single point of a molecule in our DFT code, with a search for lower electronic states (8 atoms): 6 s on 8 vCPUs (AMD EPYC).", "HSE06-D3(BJ) single point of a molecule in our DFT code, with a search for lower electronic states (8 atoms): 13 s on 8 vCPUs (AMD EPYC).", "HSE06-D3(BJ) single point in our DFT code, with a search for lower electronic states (144 atoms): 23 s on one H200.", "rev-vdW-DF2 single points on 3 structures in our DFT code, with a search for lower electronic states (152 atoms): 474 s on 16 vCPUs (AMD EPYC).", "RPBE single points on 3 structures in our DFT code, with a search for lower electronic states (152 atoms): 384 s on 16 vCPUs (AMD EPYC).", "HSE06-D3(BJ) single points on 3 structures in our DFT code, with a search for lower electronic states (152 atoms): 55 s on one H200.", "r²SCAN+rVV10 force constants by finite differences in our DFT code, 4 runs (144 to 152 atoms): 796 to 5,012 s each on 16 vCPUs (AMD EPYC, Intel Xeon).", "r²SCAN+rVV10 force constants by finite differences in our DFT code (8 atoms): 80 s on 8 vCPUs (AMD EPYC)."]}